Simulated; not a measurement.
{"formula": "Ac3PN5", "space_group": "I4/mcm", "property": "plasma frequency and Fermi velocity", "method": {"name": "r²SCAN", "program": "The DFT code and BoltzTraP2 26.3.1", "known_error": "In our tests on 28 metals, its plasma frequencies missed the measured ones by 13% in the median and were mostly too high, most of all in the magnets Fe and FeSn, at 1.7 and 2.6 times the measured."}, "notes": ["BoltzTraP2 interpolated the bands from 480 irreducible k-points. The sums over the Fermi surface are at 300 K, without spin–orbit coupling. The plasma frequency is Drude's, unscreened. All electrons are taken to have one mean free path λ, which isn't calculated. Correlations that make electrons heavier are left out.", "These are the figures of the magnetic order that is given, and can change much with that order.", "The remaining notes are on the crystal's structure and ground state.", "r²SCAN can give a metal moments that are too large, or that the real one lacks, and can choose the wrong order."], "values": {"plasma_frequency_eV": 1.85, "rms_fermi_velocity_1e5_m_per_s": 2.61, "resistivity_times_mean_free_path_1e-16_ohm_m2": 42.7, "lowest_plasma_frequency_eV": 1.27, "highest_plasma_frequency_eV": 2.08, "resistivity_times_mean_free_path_along_best_axis_1e-16_ohm_m2": 36.9, "resistivity_times_mean_free_path_along_worst_axis_1e-16_ohm_m2": 61.8, "spin_polarisation_of_current_percent": -98}, "structure": {"cell": {"a": 7.137, "c": 11.217}, "sites": [["Ac", "4a", 0, 0, 0.25], ["Ac", "8h", 0.1825, 0.6825, 0], ["P", "4b", 0, 0.5, 0.25], ["N", "4c", 0, 0, 0], ["N", "16l", 0.1289, 0.6289, 0.3413]], "relaxed_in": "r²SCAN", "starting_structure": "a calculated one from the Alexandria database"}, "ground_state": {"method": "r²SCAN", "program": "dft", "energy_above_hull_meV_per_atom": 0, "magnetic_order": "ferromagnetic"}, "notes_on_the_results": {"notes": ["The plasma frequency is 2.08 eV in the ab plane and 1.27 along c, with a root mean square of 1.85.", "The resistivity times λ is 36.9 × 10⁻¹⁶ Ω m² in the ab plane and 61.8 along c, with a harmonic mean of 42.7.", "The mean plasma frequency is 0.18 eV for the majority spin and 1.84 eV for the minority spin, which add in squares. In these sums the two spins have 0.01 and 0.29 states per eV and atom, with root-mean-square velocities of 1.27 and 2.65 × 10⁵ m/s. With one relaxation time, the current's spin polarisation is 98%, in favour of the minority spin."]}, "run_times": {"this_property": ["r²SCAN single point with band energies, 7 runs (18 atoms, 400 k-points, spin-polarised): from 76 s (bands at 75 k-points) to 4.3 min (bands at 480 k-points) on 16 vCPUs (Intel Xeon), summing to 18 min.", "BoltzTraP2, band interpolation and Boltzmann transport, 4 runs (18 atoms, 10 bands): from 3 s (30 irreducible k-points) to 7 s (480 irreducible k-points) on 4 vCPUs (AMD EPYC), summing to 17 s.", "Together these used 4.7 vCPU-hours."]}}